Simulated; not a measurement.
{"material": "amorphous Ti₈₁Ta₁₉ oxide", "family": "optical oxide films and glasses", "design": {"base": "Ti", "second": "Ta", "second_percent": 19, "third": null, "third_percent": 0, "fourth": null, "fourth_percent": 0}, "nominal_atomic_percent": {"O": 67.69, "Ta": 6.14, "Ti": 26.17}, "method": "One cell of this glass, which learned potentials quenched from the melt and DFT then relaxed. One cell's values scatter about the glass's. Springs kept the hot anions from pairing. So fast a quench leaves more disorder than a real glass has, and the composition may really crystallise or unmix. VASP then calculated the cells in r²SCAN+rVV10 at one k-point, without spin. A cell counts as relaxed if no force is over 0.15 eV/Å. A learned potential proposes how the ions follow a strain or a field, and directions in which it slides are pinned. That can leave one cell's modulus a fifth too high. The moduli are Voigt's averages, an upper bound. Neighbours are counted within 1.32 times the cation's usual distance to its three nearest anions, and their means are over the cations. The mean bond length averages each kind of bond's median. The formation energy is from the elements' crystals and molecules, whose runs had their own cutoff and k-meshes, with no correction. The electrons' responses are plain r²SCAN's. The spectrum is of independent electrons on a finer mesh, with the empty bands raised by HSE06's shift. Tauc's line is fitted where α is 30,000 to 200,000 per cm, and no gap is given where it ends well below the cells' lowest transitions. The index is at 633 nm, from ε∞ in a finite field, with that spectrum's dispersion.", "check_against_measurements": {"summary": "Against measurements on dense films and bulk glasses of oxides and oxynitrides, this method's mean error, and its root-mean-square error in a change, were: density 1% low and 5% (45 cases); Young's modulus 18% low and 21% (29 cases); index 1% high and 3% (34 cases); dielectric constant κ 3% low and 37% (76 cases); Tauc gap 13% low and 23% (31 cases, and 1 with no value). Over amorphous materials of all sorts, they were 1% high and 2% for 50 bond lengths, and 1% high and 13% for 53 coordination numbers. No formation energy or thermal conductivity was compared.", "properties": {"density": {"bar": "met", "least_change_taken_as_resolved": "12%"}, "Young's modulus": {"bar": "missed, with an error in a change of 21% (23% among films), against a bar of 11% and 64% for predicting no change", "least_change_taken_as_resolved": "26%"}, "refractive index": {"bar": "missed, with an error in a change of 4.1% among films, against a bar of 3.5% and 19% for predicting no change", "least_change_taken_as_resolved": "7%"}, "dielectric constant κ": {"bar": "missed, with an error in a change of 37% (45% among films), against a bar of 15% and 90% for predicting no change", "least_change_taken_as_resolved": "57%"}, "Tauc gap": {"bar": "missed, with an error in a change of 23%, against a bar of 9% and 39% for predicting no change", "least_change_taken_as_resolved": "26%"}, "mean bond length": {"bar": "missed, with an error in a change of 2.7% among films, against a bar of 2% and 22% for predicting no change", "least_change_taken_as_resolved": "4%"}, "mean coordination number": {"bar": "missed, with an error in a change of 13% (15% among films), against a bar of 10% and 69% for predicting no change", "least_change_taken_as_resolved": "17%"}}}, "atoms_in_the_cell": {"O": 67, "Ta": 6, "Ti": 26}, "density_g_per_cm3": 4.729, "youngs_modulus_gpa": 122.032, "mean_coordination": 5.594, "mean_bond_length_angstrom": 1.928, "formation_energy_ev_per_atom": -3.237, "bulk_modulus_gpa": 109.22, "shear_modulus_gpa": 46.443, "failures": [], "structure_from_the_learned_potential": {"cubic_cell_side_angstrom": 10.599, "positions_angstrom": {"O": [[5.885, 4.234, 4.423], [2.184, 7.321, 4.384], [3.595, 4.785, 10.288], [3.122, 9.582, 9.442], [6.654, 0.275, 6.339], [8.63, 10.207, 9.553], [10.247, 1.971, 3.615], [5.972, 5.119, 6.924], [9.966, 0.067, 1.899], [2.407, 0.526, 1.465], [7.462, 4.181, 9.94], [9.942, 4.848, 8.076], [7.077, 0.433, 1.895], [6.783, 8.495, 4.711], [9.18, 4.05, 5.457], [1.298, 9.956, 3.591], [3.068, 1.489, 8.275], [4.473, 2.283, 5.642], [4.019, 6.948, 8.159], [9.885, 8.041, 9.552], [4.622, 6.372, 3.113], [3.894, 7.677, 0.068], [6.605, 1.365, 10.108], [9.578, 1.308, 6.538], [2.094, 6.179, 1.672], [1.181, 6.054, 9.442], [1.485, 3.232, 9.397], [6.479, 8.055, 7.419], [7.561, 2.712, 7.024], [2.587, 0.135, 5.738], [8.441, 8.805, 0.996], [1.524, 6.05, 6.679], [3.681, 4.14, 2.568], [9.968, 4.32, 0.005], [1.228, 4.651, 3.932], [3.589, 5.254, 5.251], [0.78, 3.266, 6.732], [9.266, 4.568, 2.729], [4.907, 10.268, 0.756], [8.939, 6.266, 0.676], [4.042, 2.307, 0.337], [7.022, 5.647, 2.063], [3.62, 8.761, 2.553], [8.45, 6.862, 5.909], [8.905, 2.442, 1.233], [0.784, 10.331, 7.873], [4.809, 10.086, 4.5], [0.152, 0.65, 10.092], [6.373, 3.281, 1.647], [8.624, 10.435, 4.464], [1.186, 2.63, 1.424], [4.58, 1.585, 2.75], [2.364, 8.496, 6.814], [6.419, 8.679, 9.774], [1.191, 8.858, 0.693], [5.311, 3.02, 8.494], [4.528, 7.756, 5.428], [9.246, 2.254, 8.872], [6.321, 8.204, 2.13], [7.633, 2.116, 3.999], [8.786, 9.411, 7.229], [3.234, 4.272, 7.617], [2.317, 1.883, 3.66], [4.561, 9.686, 7.538], [8.15, 6.575, 8.675], [9.128, 7.688, 3.386], [0.004, 8.658, 5.534]], "Ta": [[2.64, 10.391, 7.673], [3.55, 3.149, 9.143], [2.639, 5.743, 3.434], [8.779, 8.571, 5.004], [7.154, 2.692, 8.936], [3.009, 9.434, 0.887]], "Ti": [[8.331, 4.31, 1.126], [5.713, 9.368, 6.037], [8.094, 7.254, 1.971], [5.665, 1.629, 1.202], [10.199, 3.813, 3.999], [2.996, 2.505, 1.966], [4.998, 8.159, 3.612], [4.695, 8.414, 8.97], [2.673, 6.255, 10.546], [10.131, 9.637, 0.252], [8.174, 8.575, 8.726], [3.189, 6.845, 6.497], [9.745, 0.392, 8.201], [3.822, 1.09, 4.522], [1.305, 4.691, 7.766], [9.605, 3.273, 7.05], [6.595, 9.508, 0.88], [1.656, 8.975, 5.092], [0.907, 0.826, 2.735], [9.845, 6.08, 9.599], [0.112, 2.615, 10.469], [4.806, 4.104, 5.969], [7.93, 1.29, 5.584], [7.224, 6.408, 7.097], [5.596, 4.668, 2.769], [8.592, 1.279, 2.668]]}}, "structure_relaxed_by_dft": {"cubic_cell_side_angstrom": 10.611, "positions_angstrom": {"O": [[5.867, 4.201, 4.461], [2.238, 7.335, 4.411], [3.612, 4.81, 10.299], [3.122, 9.573, 9.448], [6.628, 0.299, 6.291], [8.648, 10.229, 9.528], [10.274, 1.959, 3.585], [5.959, 5.121, 6.95], [9.977, 0.033, 1.913], [2.422, 0.534, 1.478], [7.443, 4.204, 9.95], [9.946, 4.86, 8.077], [7.074, 0.436, 1.901], [6.778, 8.557, 4.691], [9.206, 4.007, 5.428], [1.371, 9.972, 3.601], [3.064, 1.482, 8.332], [4.452, 2.266, 5.653], [4.032, 6.956, 8.156], [9.879, 8.059, 9.572], [4.654, 6.371, 3.144], [3.908, 7.688, 0.057], [6.619, 1.392, 10.14], [9.577, 1.309, 6.544], [2.125, 6.201, 1.685], [1.169, 6.06, 9.466], [1.498, 3.264, 9.424], [6.474, 8.078, 7.423], [7.568, 2.732, 7.017], [2.563, 0.16, 5.773], [8.429, 8.818, 0.97], [1.543, 6.055, 6.699], [3.699, 4.143, 2.586], [9.957, 4.322, 10.604], [1.253, 4.652, 3.926], [3.6, 5.245, 5.268], [0.787, 3.266, 6.756], [9.3, 4.537, 2.704], [4.912, 10.293, 0.733], [8.943, 6.272, 0.673], [4.053, 2.33, 0.353], [7.048, 5.654, 2.102], [3.64, 8.744, 2.528], [8.392, 6.85, 5.868], [8.926, 2.42, 1.213], [0.768, 10.325, 7.891], [4.74, 10.054, 4.512], [0.144, 0.674, 10.127], [6.407, 3.279, 1.682], [8.647, 10.459, 4.475], [1.188, 2.638, 1.432], [4.578, 1.571, 2.768], [2.386, 8.509, 6.812], [6.428, 8.705, 9.774], [1.2, 8.89, 0.68], [5.31, 3.012, 8.483], [4.587, 7.731, 5.456], [9.248, 2.269, 8.877], [6.327, 8.208, 2.126], [7.664, 2.13, 3.98], [8.774, 9.393, 7.195], [3.234, 4.26, 7.622], [2.305, 1.9, 3.669], [4.568, 9.722, 7.555], [8.167, 6.605, 8.656], [9.106, 7.73, 3.384], [0.004, 8.627, 5.503]], "Ta": [[2.641, 10.406, 7.693], [3.549, 3.156, 9.179], [2.684, 5.741, 3.447], [8.775, 8.601, 5.034], [7.16, 2.707, 8.944], [3.039, 9.447, 0.883]], "Ti": [[8.325, 4.308, 1.134], [5.697, 9.388, 6.048], [8.094, 7.256, 1.972], [5.663, 1.633, 1.207], [10.245, 3.795, 3.98], [2.991, 2.51, 1.989], [5.018, 8.167, 3.629], [4.703, 8.419, 8.973], [2.674, 6.272, 10.565], [10.148, 9.653, 0.246], [8.165, 8.591, 8.721], [3.214, 6.846, 6.492], [9.759, 0.411, 8.196], [3.791, 1.083, 4.526], [1.31, 4.702, 7.792], [9.619, 3.297, 7.05], [6.618, 9.517, 0.891], [1.667, 8.977, 5.101], [0.917, 0.797, 2.714], [9.841, 6.098, 9.607], [0.1, 2.63, 10.495], [4.79, 4.077, 6.026], [7.929, 1.32, 5.581], [7.2, 6.42, 7.095], [5.621, 4.658, 2.808], [8.607, 1.272, 2.661]]}}, "run_times": ["melt and quench on the learned potential PET-MAD-S 1.6 (with VASP's single points, to correct its pressure), 6 runs (99 atoms): 4,064 to 7,987 s each on 4 vCPUs (AMD EPYC, Intel Xeon).", "r²SCAN+rVV10 relaxation in VASP, 6 runs (99 atoms): 562 to 6,571 s each on 16 vCPUs (AMD EPYC, Intel Xeon).", "r²SCAN response to a field in VASP, 4 runs (99 atoms): 1,022 to 2,225 s each on 16 vCPUs (AMD EPYC, Intel Xeon).", "r²SCAN+rVV10 force constants in VASP, 4 runs (99 atoms): 730 to 1,206 s each on 16 vCPUs (AMD EPYC).", "r²SCAN+rVV10 elastic constants in VASP, 6 runs (99 atoms): 985 to 3,644 s each on 16 vCPUs (AMD EPYC).", "HSE06 levels in VASP, 4 runs (99 atoms): 293 to 501 s each on 16 vCPUs (AMD EPYC).", "r²SCAN optical spectrum in VASP, 4 runs (99 atoms): 686 to 1,109 s each on 16 vCPUs (AMD EPYC)."]}